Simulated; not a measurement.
{"series": "Core levels of the products of the adsorption of GaCl3 on the metals, nitrides and oxides that meet in selective deposition", "what_changes": "the surface", "about": "These values are gathered from the members' own records, and the series may have further members that aren't given here. A pair of members is compared in the methods that have both. The methods disagree on it if two put it in opposite orders, each by more than any stated margin, and it's otherwise too close to tell if one is within that margin. Signs are counted likewise. A percentage is null where the mean size is within the margin. Agreement between methods doesn't show that they're right.", "quantities": [{"quantity": "Ga 2p3/2 binding energy from the Fermi level, in eV", "methods_and_checks": ["Plane-wave PAW DFT in VASP 6.6.1, as the difference of total energies with and without a core hole, corrected on a surface for the hole's periodic images. Each functional takes the same structure, which r²SCAN+rVV10 in our DFT code relaxed, mostly from a learned potential's proposal. Each element's binding energies are tied to one measured line, so the functionals' agreement on their size shows little, and it's their changes between members that test them. The runs have a frozen core, and on our test molecules r²SCAN's 2p shifts of Al, Si, P and S were on average 6 to 7% larger than all-electron PySCF's, by up to 0.6 eV, and some metals' were off by as large a share or more. A small shift whose initial- and final-state parts nearly cancel can be off by a larger one. A member with unlike atoms of an element gives the sort that its note names. Unless the quantity names an element, that atom can be of another element from one member to the next, as the one that binds comes first. Outside metals each face has its own zero, its vacuum level, so a change of binding energy between faces includes that of their potentials, and spectra wouldn't show it as it stands. Members can differ in their site and coverage, and their own records have the known errors."], "members": [{"member": "bare Cu(111)", "note": "2p3/2 of Ga in ClGa, bonded to Cl, and to 3 Cu of the surface; its sort is unchecked against measurements", "r²SCAN": 1116.89, "RPBE": 1116.88, "PBEsol": 1116.86}, {"member": "bare Co(0001)", "note": "2p3/2 of Ga in ClGa, bonded to Cl, and to 3 Co of the surface; its sort is unchecked against measurements", "r²SCAN": 1116.67, "RPBE": 1116.6, "PBEsol": 1116.56}, {"member": "bare Ru(0001)", "note": "2p3/2 of Ga in ClGa, bonded to Cl, and to 3 Ru of the surface; its sort is unchecked against measurements", "r²SCAN": 1116.38, "RPBE": 1116.39, "PBEsol": 1116.38}, {"member": "Ru(0001), with a quarter layer of O in hcp hollows (2×2)", "note": "2p3/2 of Ga in ClGa, bonded to Cl, and to 3 Ru of the surface; its sort is unchecked against measurements", "r²SCAN": 1116.72, "RPBE": 1116.7, "PBEsol": 1116.67}, {"member": "bare Mo(110)", "note": "2p3/2 of Ga, bonded to 4 Mo of the surface; its sort is unchecked against measurements", "r²SCAN": 1115.55, "RPBE": 1115.64, "PBEsol": 1115.67}, {"member": "bare TiN(100)", "note": "2p3/2 of Ga in ClGa, bonded to Cl; its sort is unchecked against measurements", "r²SCAN": 1117.93, "RPBE": 1117.77, "PBEsol": 1117.71}], "agreement": {"margin": 0.1, "all methods": {"on_each_member's_sign": {"agree": 6, "disagree": 0}, "on_each_pair's_order": {"agree": 14, "disagree": 0, "too_close_to_tell": 1}}, "RPBE against r²SCAN": {"on_each_member's_sign": {"agree": 6, "disagree": 0}, "on_each_pair's_order": {"agree": 14, "disagree": 0, "too_close_to_tell": 1}, "mean_difference": -0.0267, "mean_absolute_difference_as_percent_of_the_mean_size": 0.0, "mean_absolute_difference_in_changes_between_members_as_percent_of_their_mean_size": 11.1}, "PBEsol against r²SCAN": {"on_each_member's_sign": {"agree": 6, "disagree": 0}, "on_each_pair's_order": {"agree": 14, "disagree": 0, "too_close_to_tell": 1}, "mean_difference": -0.0483, "mean_absolute_difference_as_percent_of_the_mean_size": 0.0, "mean_absolute_difference_in_changes_between_members_as_percent_of_their_mean_size": 15.2}}}, {"quantity": "Cl 2p3/2 binding energy from the Fermi level, in eV", "methods_and_checks": ["Plane-wave PAW DFT in VASP 6.6.1, as the difference of total energies with and without a core hole, corrected on a surface for the hole's periodic images. Each functional takes the same structure, which r²SCAN+rVV10 in our DFT code relaxed, mostly from a learned potential's proposal. Each element's binding energies are tied to one measured line, so the functionals' agreement on their size shows little, and it's their changes between members that test them. The runs have a frozen core, and on our test molecules r²SCAN's 2p shifts of Al, Si, P and S were on average 6 to 7% larger than all-electron PySCF's, by up to 0.6 eV, and some metals' were off by as large a share or more. A small shift whose initial- and final-state parts nearly cancel can be off by a larger one. A member with unlike atoms of an element gives the sort that its note names. Unless the quantity names an element, that atom can be of another element from one member to the next, as the one that binds comes first. Outside metals each face has its own zero, its vacuum level, so a change of binding energy between faces includes that of their potentials, and spectra wouldn't show it as it stands. Members can differ in their site and coverage, and their own records have the known errors."], "members": [{"member": "bare Cu(111)", "note": "2p3/2 of Cl, bonded to 3 Cu of the surface; its sort is unchecked against measurements", "r²SCAN": 198.27, "RPBE": 198.35, "PBEsol": 198.35}, {"member": "bare Co(0001)", "note": "2p3/2 of Cl, bonded to 3 Co of the surface; its sort is unchecked against measurements", "r²SCAN": 198.67, "RPBE": 198.71, "PBEsol": 198.73}, {"member": "bare Ru(0001)", "note": "2p3/2 of Cl, bonded to 3 Ru of the surface; its sort is unchecked against measurements", "r²SCAN": 198.82, "RPBE": 198.91, "PBEsol": 198.96}, {"member": "Ru(0001), with a quarter layer of O in hcp hollows (2×2)", "note": "2p3/2 of Cl, bonded to 3 Ru of the surface; its sort is unchecked against measurements", "r²SCAN": 198.62, "RPBE": 198.7, "PBEsol": 198.76}, {"member": "bare Mo(110)", "note": "2p3/2 of Cl, bonded to 3 Mo of the surface; its sort is unchecked against measurements", "r²SCAN": 199.33, "RPBE": 199.38, "PBEsol": 199.42}, {"member": "bare TiN(100)", "note": "2p3/2 of Cl in ClGa, bonded to Ga, and to Ti of the surface; its sort is unchecked against measurements", "r²SCAN": 198.64, "RPBE": 198.59, "PBEsol": 198.57}], "agreement": {"margin": 0.1, "all methods": {"on_each_member's_sign": {"agree": 6, "disagree": 0}, "on_each_pair's_order": {"agree": 12, "disagree": 0, "too_close_to_tell": 3}}, "RPBE against r²SCAN": {"on_each_member's_sign": {"agree": 6, "disagree": 0}, "on_each_pair's_order": {"agree": 12, "disagree": 0, "too_close_to_tell": 3}, "mean_difference": 0.0483, "mean_absolute_difference_as_percent_of_the_mean_size": 0.0, "mean_absolute_difference_in_changes_between_members_as_percent_of_their_mean_size": 14.3}, "PBEsol against r²SCAN": {"on_each_member's_sign": {"agree": 6, "disagree": 0}, "on_each_pair's_order": {"agree": 12, "disagree": 0, "too_close_to_tell": 3}, "mean_difference": 0.0733, "mean_absolute_difference_as_percent_of_the_mean_size": 0.0, "mean_absolute_difference_in_changes_between_members_as_percent_of_their_mean_size": 21.9}}}, {"quantity": "shift from the substrate's own line, of a surface atom that the species has changed, in eV", "methods_and_checks": ["Plane-wave PAW DFT in VASP 6.6.1, as the difference of total energies with and without a core hole, corrected on a surface for the hole's periodic images. Each functional takes the same structure, which r²SCAN+rVV10 in our DFT code relaxed, mostly from a learned potential's proposal. Each element's binding energies are tied to one measured line, so the functionals' agreement on their size shows little, and it's their changes between members that test them. The runs have a frozen core, and on our test molecules r²SCAN's 2p shifts of Al, Si, P and S were on average 6 to 7% larger than all-electron PySCF's, by up to 0.6 eV, and some metals' were off by as large a share or more. A small shift whose initial- and final-state parts nearly cancel can be off by a larger one. A member with unlike atoms of an element gives the sort that its note names. Unless the quantity names an element, that atom can be of another element from one member to the next, as the one that binds comes first. Outside metals each face has its own zero, its vacuum level, so a change of binding energy between faces includes that of their potentials, and spectra wouldn't show it as it stands. Members can differ in their site and coverage, and their own records have the known errors."], "members": [{"member": "bare Cu(111)", "note": "2p3/2 of surface Cu bonded to 9 Cu, and to Cl of the species; its sort is unchecked against measurements", "r²SCAN": -0.24, "RPBE": -0.24, "PBEsol": -0.24}, {"member": "bare Co(0001)", "note": "2p3/2 of surface Co bonded to 9 Co, and to Cl of the species; its own record has a doubt; its sort is unchecked against measurements", "r²SCAN": -0.15, "RPBE": -0.24, "PBEsol": -0.25}, {"member": "bare Ru(0001)", "note": "3d5/2 of surface Ru bonded to 9 Ru, and to Cl of the species; its sort is unchecked against measurements", "r²SCAN": -0.25, "RPBE": -0.24, "PBEsol": -0.22}, {"member": "Ru(0001), with a quarter layer of O in hcp hollows (2×2)", "note": "3d5/2 of surface Ru bonded to 9 Ru, and to Ga of the species; its sort is unchecked against measurements", "r²SCAN": -0.59, "RPBE": -0.55, "PBEsol": -0.54}, {"member": "bare Mo(110)", "note": "3d5/2 of surface Mo bonded to 10 Mo, and to Cl of the species; its sort is unchecked against measurements", "r²SCAN": -0.15, "RPBE": -0.16, "PBEsol": -0.16}, {"member": "bare TiN(100)", "note": "2p3/2 of surface Ti bonded to 5 N, and to Cl of the species; its sort is unchecked against measurements", "r²SCAN": 0.4, "RPBE": 0.33, "PBEsol": 0.33}, {"member": "Si(100)-(2×1), with one H on each dimer atom", "note": "2p3/2 of surface Si bonded to H and 2 Si, and to Cl of the species; its sort is unchecked against measurements", "r²SCAN": 1.35, "HSE06": 1.37, "PBEsol": 1.18}], "agreement": {"margin": 0.1, "all methods": {"on_each_member's_sign": {"agree": 7, "disagree": 0}, "on_each_pair's_order": {"agree": 15, "disagree": 0, "too_close_to_tell": 6}}, "PBEsol against r²SCAN": {"on_each_member's_sign": {"agree": 7, "disagree": 0}, "on_each_pair's_order": {"agree": 15, "disagree": 0, "too_close_to_tell": 6}, "mean_difference": -0.0386, "mean_absolute_difference_as_percent_of_the_mean_size": 13.7, "mean_absolute_difference_in_changes_between_members_as_percent_of_their_mean_size": 13.7}, "RPBE against r²SCAN": {"on_each_member's_sign": {"agree": 6, "disagree": 0}, "on_each_pair's_order": {"agree": 9, "disagree": 0, "too_close_to_tell": 6}, "mean_difference": -0.02, "mean_absolute_difference_as_percent_of_the_mean_size": 12.4, "mean_absolute_difference_in_changes_between_members_as_percent_of_their_mean_size": 16.9}}}]}